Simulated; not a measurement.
{"formula": "Cd4Te3Se", "space_group": "P-43m", "property": "point defect", "of": {"defect": "Se on Cd's site"}, "method": {"name": "DD-RSH-CAM supercell at one k-point, with the atoms held where r²SCAN+rVV10 left them after a search in PBEsol, and corrected for its size", "program": "VASP 6.6.1, with our DFT code for the band gap and the permittivities, and pydefect 0.10.1 for the correction", "known_error": "This sort of defect wasn't checked systematically, but donors' levels deeper than 0.1 eV were 0.4 eV from measured ones on average, and anion vacancies' 0.2 eV."}, "notes": ["Charges from +4 to −2 were calculated, in a supercell of 48 atoms whose images lie 11.1 Å apart. There, at one mean-value k-point, away from Γ, VASP relaxed 28 defect structures with PBEsol, and then, with r²SCAN+rVV10, the best at each charge that the defect held. A relaxation stops, often at its first step in the second functional, once it is predicted to gain under 4 meV more in the first or 8 meV in the second, and that gain is counted. One that runs out of steps may have up to 50 meV left. The size correction (after Kumagai and Oba) uses a static permittivity of 10.5.", "The remaining notes are on the crystal's structure and ground state.", "Without spin–orbit coupling, a narrow gap in r²SCAN+rVV10 of a compound of Sb, Te, Hg or Tl can be too wide as well as too narrow.", "With spin–orbit coupling a gap in r²SCAN+rVV10 is usually too narrow, so it needn't be nearer the real one than the gap without."], "caution": "Some of these results are doubtful; see the notes after them.", "structure": {"cell": {"a": 6.414}, "sites": [["Cd", "4e", 0.2409, 0.2409, 0.2409], ["Te", "3c", 0, 0.5, 0.5], ["Se", "1a", 0, 0, 0]], "relaxed_in": "r²SCAN+rVV10", "starting_structure": "an ordered model of a disordered alloy, made by putting other elements into a structure from the Materials Project or the Crystallography Open Database and relaxing it with the learned potential PET-OMat"}, "values": {"host_band_gap_eV": 1.84, "stable_charges": [2, 1, 0, -2], "transition_levels": [{"charges": "+2/+1", "above_valence_band_eV": 0.1, "below_conduction_band_eV": 1.74}, {"charges": "+1/0", "above_valence_band_eV": 0.36, "below_conduction_band_eV": 1.48}, {"charges": "0/-2", "above_valence_band_eV": 1.66, "below_conduction_band_eV": 0.18}]}, "ground_state": {"method": "r²SCAN+rVV10", "program": "our DFT code", "energy_above_hull_meV_per_atom": 11, "magnetic_order": "none"}, "notes_on_the_results": {"notes": ["VASP then ran DD-RSH-CAM on five of the defect's structures and on the perfect cell, with the atoms held. Those are the states that were stable in r²SCAN or might become so, and the hybrid hasn't tested any other charge. The valence-band top is the perfect cell's highest level, moved by r²SCAN's step from its k-point to the true top, and the gap of 1.8 eV is DD-RSH-CAM's by our DFT code. These values leave out spin–orbit coupling, which narrows the ground state's gap by 0.23 eV. DD-RSH-CAM's share of exact exchange falls from 100% at short range to 14% at long range, which is the inverse of the crystal's electronic permittivity, and is half way between at 0.4 Å.", "As the Fermi level rises through the gap, the defect's charge goes from +2 to +1, then 0, then −2. (+2/+1) lies 0.10 eV above the valence-band top and 1.74 eV below the conduction-band bottom. (+1/0) lies 0.36 eV above the valence-band top and 1.48 eV below the conduction-band bottom. (0/−2) lies 1.66 eV above the valence-band top and 0.18 eV below the conduction-band bottom. It takes more than one electron at once (negative U), and there the charge −1 lies 0.15 eV higher.", "Counting from the valence-band top, the study from r²SCAN+rVV10's energies, in HSE06's gap of 1.4 eV, has (+1/0) at 0.19 eV; (0/−2) at 1.35 eV. That puts (+1/0) 1.25 eV and (0/−2) 0.09 eV below HSE06's conduction-band bottom.", "At a charge of +2, it has 3 Te at 2.74 Å and 1 Se at 2.90 Å, where Cd had 1 Se at 2.68 Å and 3 Te at 2.81 Å. At a charge of +1, with one unpaired electron and 85% of the atoms' spin on two Se and three Te, it has 3 Te at 2.74 Å and 1 Se at 3.32 Å, where Cd had 1 Se at 2.68 Å and 3 Te at 2.81 Å, and lies 0.6 Å off the site. At a charge of 0, it has 3 Te at 2.73 to 2.77 Å, where Cd had 1 Se at 2.68 Å and 3 Te at 2.81 Å, and lies 1.0 Å off the site. At a charge of −2, it has 2 Te at 2.62 to 3.06 Å and 1 Cd at 2.64 Å, where Cd had 1 Se at 2.68 Å and 3 Te at 2.81 Å, and lies 1.9 Å off the site, and one Te atom has moved 1.2 Å away from the defect's site.", "That near the valence-band top, and at so high a charge, (+2/+1) may not lie in the gap at all, given the error of the correction for the cell's size. That near the conduction-band bottom, and at so high a charge, (0/−2) may not lie in the gap at all, given the error of the correction for the cell's size.", "Places off the site weren't searched at a charge of +4, and so small an ion may lie lower at one. Only the nearest neighbours are listed, so longer bonds may be left out.", "Another form of this crystal is 3 meV per atom lower, so this one may be unstable to a distortion that this supercell can't hold."]}, "run_times": {"this_property": ["Our DFT code, r²SCAN DFPT permittivity and Born charges with their ground state (8 atoms, 5×5×5 k-mesh, 7×7×7 k-mesh for the density and further k-points of its own for the field's response): 41 s on 16 vCPUs (AMD EPYC).", "Our DFT code, RPA@r²SCAN dielectric matrix at one q-point with its ground state (8 atoms, 4 k-points, 1,101 empty bands, 150 eV screening cutoff): 13 s on 16 vCPUs (AMD EPYC).", "Our DFT code, DD-RSH-CAM single point (8 atoms, 54 k-points): 32 s on 16 vCPUs (AMD EPYC).", "Our DFT code, r²SCAN single point, 2 runs (8 atoms): 7 s (32 k-points) and 11 s (128 k-points) on 4 vCPUs (AMD EPYC).", "Our DFT code, r²SCAN single point with band energies, 3 runs (8 atoms): from 4 s (32 k-points, bands at 2 k-points) to 10 s (5×5×5 k-mesh, bands at 4 k-points) on 4 vCPUs (AMD EPYC), summing to 21 s.", "Our DFT code, HSE06 single point (8 atoms, 54 k-points): 25 s on 16 vCPUs (AMD EPYC).", "Our DFT code, r²SCAN DFPT Γ-point phonons, permittivity and Born charges with their ground state (8 atoms, 5×5×5 k-mesh, 7×7×7 k-mesh for the density and further k-points of its own for the field's response): 68 s on 16 vCPUs (AMD EPYC).", "pydefect, finite-size charge corrections, 29 runs: 1 to 3 s each on 4 vCPUs, summing to 58 s.", "Its runs, timed or not, include those on the perfect crystal, and the semilocal search for the defect's structures."]}}